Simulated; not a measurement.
{"formula": "Tl2AgVSe4", "space_group": "Fddd", "property": "orbital make-up of the electronic states", "method": {"name": "r²SCAN+rVV10, with Löwdin's projections of the states", "program": "our DFT code", "known_error": "In our tests on 61 crystals, our DFT code and VASP agreed within 0.05 eV on a centre and 1 point on a share nine times in ten, but another choice of orbitals often changes a share by 10 to 60% of itself, and typically moves a centre by 0.1 eV, or by 0.3 for an early metal's d and 0.7 for a metal's p."}, "notes": ["Our DFT code projects the states on free atoms' orbitals, made orthogonal by Löwdin's method, and our own script averages over energy, so counts and shares are approximate.", "A shell's centre is the mean energy of the middle 80% of its filled states, over all its element's atoms, and its marks are the means around their 10% and 90% points. Its count includes its share of the bonds, so a formally empty shell has one too.", "Energies are from the valence-band top, and states are counted down to −12 eV, or −17 for Tl 6s, Tl 6p, V 3d and Se 4p. A shell may have gaps between its marks, so its centre is a mean and needn't be a level. Weight in a distant band can pull a mark far out, and the centre too.", "The shares of the highest filled and the lowest empty state are means over any states that are degenerate with them. Those within 0.3 eV can differ, since a flatter band nearby can outweigh that state.", "The rest of the states lies in shells that aren't named, such as most elements' outer s, or in no orbital, as between the atoms. Most metals' empty p shells aren't projected on, so their neighbours' counts and shares take in part of that weight.", "These states are calculated without spin–orbit coupling, which would split Se 4p and Tl 6p.", "The remaining notes are on the crystal's structure and ground state.", "r²SCAN+rVV10 puts Cu's and Ag's filled d levels too high, so such a compound's gap is typically 0.6 to 1.1 eV too narrow, and can close."], "values": {"filled_shells": {"Tl 6s": {"electrons_per_atom": 1.9, "centre_eV": -4.41, "lower_mark_eV": -5.8, "upper_mark_eV": -1.2}, "Tl 6p": {"electrons_per_atom": 1.0, "centre_eV": null, "lower_mark_eV": null, "upper_mark_eV": -0.9}, "Ag 4d": {"electrons_per_atom": 9.7, "centre_eV": -3.88, "lower_mark_eV": -4.6, "upper_mark_eV": -1.9}, "V 3d": {"electrons_per_atom": 3.8, "centre_eV": -2.18, "lower_mark_eV": -5.3, "upper_mark_eV": -1.0}, "Se 4p": {"electrons_per_atom": 4.5, "centre_eV": -2.23, "lower_mark_eV": -4.6, "upper_mark_eV": -0.5}}, "shares_within_0.3_eV_of_the_valence_band_top_percent": {"Se 4p": 74, "Ag 4d": 10, "Tl 6s": 5, "V 3d": 5, "Tl 6p": 3, "the rest": 2}, "shares_within_0.3_eV_of_the_conduction_band_bottom_percent": {"V 3d": 69, "Se 4p": 14, "Tl 6p": 12, "Ag 4d": 2, "Tl 6s": 1, "the rest": 2}, "shares_of_the_highest_filled_state_percent": {"Se 4p": 78, "Ag 4d": 10, "Tl 6s": 7, "V 3d": 2, "the rest": 2}, "shares_of_the_lowest_empty_state_percent": {"V 3d": 76, "Tl 6p": 14, "Se 4p": 8, "Ag 4d": 1, "the rest": 2}}, "structure": {"origin_choice": 2, "cell": {"a": 5.928, "b": 13.394, "c": 22.135}, "sites": [["Tl", "16g", 0.125, 0.125, 0.444], ["Ag", "8a", 0.125, 0.125, 0.125], ["V", "8b", 0.125, 0.125, 0.625], ["Se", "32h", 0.0794, 0.2718, 0.9371]], "relaxed_in": "r²SCAN+rVV10", "starting_structure": "a calculated one, made by putting other elements into a structure from the Materials Project or the Crystallography Open Database and relaxing it with the learned potential PET-OMat"}, "ground_state": {"method": "r²SCAN+rVV10", "program": "our DFT code", "energy_above_hull_meV_per_atom": 0, "magnetic_order": "none"}, "notes_on_the_results": {"notes": ["Part of Tl 6p lies far down, among the s bands, which pull its lower mark down to −12.7 eV, and can pull its centre too, which comes out at −4.20 eV, so neither is given as a value."]}, "run_times": {"this_property": ["Our DFT code, r²SCAN+rVV10 single point with density of states (16 atoms, 5×5×5 k-mesh, 11×11×11 k-mesh for the density of states): 2.0 min on 16 vCPUs (Intel Xeon)."]}}